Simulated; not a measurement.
{"formula": "Pt2AuGa4", "space_group": "C2/m", "property": "Mössbauer parameters", "of": {"nucleus": "197Au"}, "method": {"name": "r²SCAN", "program": "dft", "known_error": "Those of linear gold(I) were 11 to 38% too small, and those of square-planar gold(III) up to 1.9 mm/s off, most of all where the measured one is near zero."}, "notes": ["Spin–orbit coupling is left out, which can move the gradients at and beside Pt and Au. In our tests it moved some heavy elements' by next to nothing, and Bi's in Bi₂Se₃ by over half.", "The line was fitted to shifts from −1.47 to +2.45 mm/s, so one outside that range may be further off."], "structure": {"cell": {"a": 6.836, "b": 3.919, "c": 9.496, "beta": 103.92}, "sites": [["Pt", "4i", 0.0991, 0, 0.2985], ["Au", "2a", 0, 0, 0], ["Ga", "4i", 0.1931, 0, 0.5816], ["Ga", "4i", 0.385, 0, 0.1605]], "relaxed_in": "r²SCAN", "starting_structure": "a calculated one from the Alexandria database"}, "values": {"sites": {"Au": {"isomer_shift_mm_per_s": null, "quadrupole_splitting_mm_per_s": -3.79, "Vzz_1e21_V_per_m2": -35.7, "asymmetry": 0.03, "Vzz_axis": "towards a neighbouring Pt"}}}, "ground_state": {"method": "r²SCAN", "program": "dft", "energy_above_hull_meV_per_atom": 17, "magnetic_order": "none"}, "notes_on_the_results": {"notes": ["The parameters are for atoms at rest. Velocities are for the γ ray of 77.3 keV. The splitting has the sign of eQVzz, for the ground level's tabulated quadrupole moment Q of +547 mb (Stone, IAEA, INDC(NDS)-0833, 2021).", "At Au the isomer shift comes out as +2.90 mm/s.", "By Löwdin's projections in the DFT code, Au's d orbitals hold 9.56 electrons, and dxy + dx²−y² − (dxz + dyz)/2 − dz² is +0.05, with z along the axis of Vzz. These counts move charge from anions to cations, so they compare only between sites with like neighbours, and to about 0.03 electron. A positive imbalance makes Vzz more positive, but uneven p orbitals, which aren't counted, often outweigh it.", "The isomer shift is against a source in Pt, from the density at the nucleus by a straight line that is fitted to the measured shifts of 12 sites. It misses those by nearly a fifth of their range, so the shift isn't given as a value.", "The remaining notes are on the crystal's structure and ground state.", "The crystal's structure is within 0.1 Å of space group R-3m."]}, "run_times": {"this_property": ["r²SCAN single point with electric field gradients (7 atoms, 3,528 k-points): 50 s on 16 vCPUs (Intel Xeon).", "r²SCAN single point with electric field gradients on a coarser k-mesh as a check (7 atoms, 1,536 k-points): 44 s on 4 vCPUs (Intel Xeon).", "r²SCAN single point (7 atoms, 784 k-points): 15 s on 16 vCPUs (AMD EPYC).", "Together these used 20 vCPU-minutes."]}}